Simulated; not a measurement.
{"property": "capture of carriers at a defect's level", "host": "polar orthorhombic HfO₂", "formula": "HfO2", "space_group": "Pca2_1", "defect": "W on a site of Hf", "symbol": "W_Hf", "level": "(-2/-3)", "series": ["Capture at the levels of W_Hf in polar orthorhombic HfO₂", "Capture at the (-2/-3) level of W_Hf in polar orthorhombic HfO₂, alone and with a neighbouring defect", "Capture at the (-2/-3) level of defects on a site of Hf in polar orthorhombic HfO₂", "Capture at the (-2/-3) level of W on a cation's site, in several hosts"], "method": "Every value is calculated by DFT, and not measured, in our plane-wave PAW DFT code. Each is under its method's name: the screened hybrid HSE06; DD-r²SCAN, which is r²SCAN with a share of 1/ε∞ = 0.212 of unscreened exact exchange; the middle-range hybrid HISS; or plain r²SCAN, whose gap is too narrow. The cell has 144 sites, on r²SCAN's lattice, with one mean-value k-point and smooth cutoffs centred on 510 eV (HSE06 and HISS) and 540 eV (DD-r²SCAN and r²SCAN). Each charge's start came from a search of many sites, shapes and spins in r²SCAN and HSE06, on an earlier build. HSE06 relaxed those starts. To find two states that a downhill path joins, one charge's structure is then given the other charge and relaxed. Each method relaxed both states at those spins, and followed each along the line through the minima, with closed shells kept unpolarised. Lower electronic states were searched for at both minima's structures, and not at the other points. The points take a looser SCF tolerance than the default, which moved a test's energy by under 0.2 meV. Where the carrier leaves its orbital on the defect, the difference of the two curves is extended as a straight line. Levels have Kumagai and Oba's correction (Phys. Rev. B 89, 195205), and count from that method's own band edges. The ions beyond the cell are added, as a second vibration that a point charge displaces, to the relaxation energies, Huang–Rhys factors, light, barriers and cross-sections. Cross-sections follow Alkauskas, Yan and Van de Walle (Phys. Rev. B 90, 075202), on each method's anharmonic curves. All take HSE06's electron–phonon coupling with the bands within 26 meV of the edge, uncorrected for the cell's charge, and a point charge's Sommerfeld factor at HSE06's harmonic mean mass. That analysis is by our own code. There is no spin–orbit coupling, dispersion term, vibrational entropy or narrowing of the gap by vibrations.", "lab_check": {"result": "This kind missed most of the marks that were set before it was compared with measurements. Only its levels passed. The figures are HSE06's, mostly for Si, Ge and GaN, and no gate oxide or silicon nitride was checked.", "levels": "Passed in HSE06 and DD-r²SCAN, and missed in the other two. 55 of 57 were found, and missed by 0.13 eV on average (10% of the gap), and by up to 0.67. DD-r²SCAN's missed by 0.13, HISS's by 0.18 and r²SCAN's by 0.28. Differences within a host missed by 0.14 eV, which is 90% of their mean size, though those over 0.2 eV had the right sign in 93% of pairs. The only three in oxides (Ga₂O₃ and ZnO) were all about 0.4 eV too shallow (34 to 71% of their depth). HSE06's gaps of GaN and AlN are 8% too narrow, and the other hybrids' 5 to 16% too wide. Oxides' gaps may be further off.", "relaxation_energies": "Missed. 20 were too large by 0.17 eV on average (53% of the measured mean), as an offset and not a factor, and the other hybrids' were larger still. In GaN about 0.07 eV of that comes from how the measured ones are defined. Changes within a host were good to 28%, and those over 0.1 eV had the right sign in 96% of pairs. Ten phonon energies were 37% too low, largely as they leave out the ions beyond the cell.", "light": "Missed. All 16 energies were too low, by 0.45 eV on average (17%; DD-r²SCAN's missed by 12% and HISS's by 11%) and by up to 1.3 in ZnO, though changes over 0.2 eV within a host all had the right sign. Ten widths in GaN were within 11% on average, but their order was unreliable.", "cross_sections": "Missed badly. 30 of 44 got a value. The 16 that release under three times their relaxation energy were off by a median factor of 10, and by up to 10⁵. The other 14 were off by a median factor of about 6,000, and by up to 10¹⁰ or more, nearly all too low, as were all 7 at attractive centres.", "barriers": "Missed. The cross-sections' own had a value for only 11, which missed by 0.02 eV on average, or as much as their size. Of the 16 classical barriers on the curves, 8 were under 0.1 eV, and the rest were 0.12 to 2.3 eV. So a high barrier or a small cross-section here doesn't show that the real capture is slow."}, "known_error": "A random sample, of 69 levels of 25 defects, was repeated in HSE06 in a cell about twice as large, at one k-point. In gaps over 2 eV the levels moved by 0.3% of the gap on average, the relaxation energies by 1.5% of their mean and the barriers by 5% of theirs. In narrower gaps those were 1.3%, 7% and 27%, the last mostly in a few cases. Cross-sections typically moved under twofold, but at worst by over 10⁵ (in Ge). By the later, fuller set of those repeats, about one in nine distances between the minima, and one in seven Huang–Rhys factors, moved by 10% or more. Searching 26 crossings in all coordinates changed their barriers by about 20% of their mean, and lowered 5 by over 0.1 eV. In a small cell, VASP's HSE06 repeated 172 sums of the two relaxation energies to 0.3% of their mean in the wider gaps, and to 0.5% in the narrower. In one more it ended in another electronic state, and was 55% higher. A barrier that rests on an extended curve is rough. Searching 61 defects again, with three times the random moves, found a lower state at 7 of their 183 stable charges (4%).", "definitions": "Q is the mass-weighted distance along the straight line from the higher charge's minimum (x = 0) to the lower's (x = 1). A charge's relaxation energy is its energy at the other's structure above its own minimum. Its phonon energy is from the cell's curvature along Q about that minimum, and its Huang–Rhys factor counts the phonons in its relaxation. A barrier on the curves is the least classical energy at which the two states meet, with the carrier at its band's edge. Tunnelling or a crossing off the line can make a real activation energy far lower, and a repulsive centre's field adds to it. Marcus's is (released − λ)²/4λ, for the mean relaxation energy λ, where the two are within twofold. A capture is inverted if it releases more than the final charge's relaxation energy. Light's energies are vertical ones, between the level and that band's edge. They're given where they lie in the gap and both charges keep the carrier on the defect, and don't show that it glows. A width is at half height, for a Gaussian. It takes one vibration along the line for all those in the cell, and so is narrower than they would give wherever soft and stiff ones both take part. A cross-section is for direct capture by many phonons alone, into one final structure, and is the coefficient over √(3kT/m), with the density-of-states mass. It leaves out capture through excited or hydrogen-like states, other vibrations, Auger capture and light, so a real one can be far larger. The carrier is taken to be in its band, though many oxides trap holes by themselves. A host's atom between the sites, with an empty site beside it, has sometimes just swung aside by about 1 Å, with its bonds whole. A small v is a vacancy.", "notes_with_values_in_HSE06_unless_they_name_another_method": ["Some of these results are doubtful; see the notes after them."], "band_gap_eV": {"HSE06": 6.09, "DD-r²SCAN": 6.88, "HISS": 6.97, "r²SCAN": 4.94}, "level_above_valence_band_eV": {"HSE06": 5.12, "DD-r²SCAN": 5.65, "HISS": 5.97, "r²SCAN": 4.26}, "distance_between_the_minima_u½Å": {"HSE06": 7.38, "DD-r²SCAN": 7.56, "HISS": 8.01, "r²SCAN": 7.21}, "longest_move_of_an_atom_Å": {"HSE06": 0.38, "DD-r²SCAN": 0.38, "HISS": 0.42, "r²SCAN": 0.37}, "part_of_each_relaxation_energy_from_ions_beyond_the_cell_eV": 0.29, "states": [{"charge": -2, "net_spin_μB": 2, "structure_in_HSE06": "One W lies 0.53 Å from a 7-fold site of Hf, with 6 O at 2.09 to 2.31 Å and 1 Hf at 2.88 Å.", "relaxation_energy_eV": {"HSE06": 1.26, "DD-r²SCAN": 1.33, "HISS": 1.41, "r²SCAN": 1.18}, "phonon_energy_meV": {"HSE06": 18, "DD-r²SCAN": 18, "HISS": 19, "r²SCAN": 18}, "Huang_Rhys_factor": {"HSE06": 57.0, "DD-r²SCAN": 61.0, "HISS": 64.0, "r²SCAN": 53.0}}, {"charge": -3, "net_spin_μB": 1, "structure_in_HSE06": "One W lies 0.71 Å from a 7-fold site of Hf, with 5 O at 2.03 to 2.31 Å and 1 Hf at 2.92 Å. Of the host's other atoms, these have drawn together: O–Hf from 3.42 to 2.59 Å.", "relaxation_energy_eV": {"HSE06": 1.21, "DD-r²SCAN": 1.32, "HISS": 1.47, "r²SCAN": 1.08}, "phonon_energy_meV": {"HSE06": 16, "DD-r²SCAN": 17, "HISS": 17, "r²SCAN": 16}, "Huang_Rhys_factor": {"HSE06": 60.0, "DD-r²SCAN": 65.0, "HISS": 71.0, "r²SCAN": 54.0}}], "electron_capture": {"reaction": "W_Hf(-2) + e⁻ → W_Hf(-3)", "centre": "repulsive", "energy_released_eV": {"HSE06": 0.97, "DD-r²SCAN": 1.22, "HISS": 1.0, "r²SCAN": 0.68}, "barrier_on_the_curves_eV": {"HSE06": 0.02, "DD-r²SCAN": 0.0, "HISS": 0.07, "r²SCAN": 0.07}, "Marcus's_barrier_eV": {"HSE06": 0.01, "DD-r²SCAN": 0.0, "HISS": 0.03, "r²SCAN": 0.05}, "absorbed_light_that_frees_the_carrier_eV": {"HSE06": 2.23, "DD-r²SCAN": 2.55, "HISS": 2.41, "r²SCAN": 1.86}, "doubts_on_the_cross_section": "With the coupling at W_Hf(-2) instead, HSE06 gives 2.3e-19 cm².", "direct_multiphonon_cross_section_at_300_K_cm²": {"HSE06": 8e-18, "DD-r²SCAN": 1.5e-17, "HISS": 1.5e-18, "r²SCAN": 1.8e-18}, "its_range_among_the_hybrids_in_decades": 1.0, "in_HSE06": {"coupling_eV_per_u½Å": 0.019, "coupling_taken_at": "W_Hf(-3)", "Sommerfeld_factor_at_300_K": 0.00023, "coefficient_at_300_K_cm³_per_s": 6.8e-11, "cross_section_cm²": {"150 K": 6.2e-19, "450 K": 2.5e-17}, "its_activation_energy_near_300_K_eV": 0.08}}, "hole_capture": {"reaction": "W_Hf(-3) + h⁺ → W_Hf(-2)", "centre": "attractive", "energy_released_eV": {"HSE06": 5.12, "DD-r²SCAN": 5.65, "HISS": 5.97, "r²SCAN": 4.26}, "barrier_rests_on_an_extended_curve_in": "HSE06 and r²SCAN", "barrier_on_the_curves_eV": {"HSE06": "over 2.5", "DD-r²SCAN": "over 2.5", "HISS": "over 2.5", "r²SCAN": "over 2.5"}, "Marcus's_barrier_eV": {"HSE06": "over 2.5", "DD-r²SCAN": "over 2.5", "HISS": "over 2.5", "r²SCAN": 2.17}, "emitted_light_eV": {"HSE06": 3.86, "DD-r²SCAN": 4.32, "HISS": 4.56, "r²SCAN": 3.08}, "its_width_at_0_K_eV": {"HSE06": 0.42, "DD-r²SCAN": 0.42, "HISS": 0.43, "r²SCAN": 0.41}, "doubts_on_the_cross_section": "In HSE06 the capture releases over three times its relaxation energy, where one vibration gives far too little, and other routes usually take over. An attractive centre often captures much faster through its hydrogen-like states.", "direct_multiphonon_cross_section_at_300_K_cm²": {"HSE06": "under 1e-24", "DD-r²SCAN": "under 1e-24", "HISS": "under 1e-24", "r²SCAN": "under 1e-24"}, "in_HSE06": {"coupling_eV_per_u½Å": 0.013, "coupling_taken_at": "W_Hf(-2)", "Sommerfeld_factor_at_300_K": 31.0}}, "agreement_between_methods": {"the_level_lies": {"in the gap's upper half": "HSE06, DD-r²SCAN, HISS and r²SCAN"}, "the_lower_barrier_on_the_curves_is": {"the electron's": "HSE06, DD-r²SCAN, HISS and r²SCAN"}, "the_electron's_capture_is": {"not inverted": "HSE06, DD-r²SCAN, HISS and r²SCAN"}, "the_hole's_capture_is": {"inverted": "HSE06, DD-r²SCAN, HISS and r²SCAN"}, "range_of_λ_among_the_hybrids_as_percent_of_its_mean": 15}, "atoms_in_HSE06": {"orbital_that_takes_the_carrier": "By Löwdin's projections at x = 0.5 and one k-point, which can make like atoms differ, it has 54% on W1 (mostly d), 10% on Hf4 (mostly d), 9% on Hf2 (mostly d) and 6% on Hf1 (mostly d), and 2% on the half of the atoms that is furthest from the defect.", "bonds_and_near_distances_that_change_most_Å_from_-2_to_-3": ["O5–W1 2.199 → 2.800", "O2–Hf5 2.994 → 2.592", "Hf2–O7 2.218 → 2.503", "Hf3–O5 2.234 → 2.108", "O9–Hf4 2.179 → 2.284", "O8–Hf2 2.286 → 2.383"], "columns": "atom | place at x = 0, in Å from the defect's middle | move to x = 1, in Å | moments at x = 0 and 1, in μB | Bader charges likewise", "nearest_atoms": ["W1 | 0.00 0.00 0.00 | -0.13 0.29 0.19 | 1.57 0.84 | 1.66 1.27", "O1 | 1.22 1.05 -1.33 | -0.09 -0.12 0.07 | 0.05 0.04 | -1.36 -1.34", "O2 | -0.07 0.75 1.95 | -0.05 -0.23 0.30 | 0.06 0.01 | -1.35 -1.34", "O3 | 0.76 -1.64 1.06 | -0.01 0.13 -0.06 | 0.04 0.02 | -1.37 -1.37", "O4 | -1.25 1.53 -0.88 | -0.09 -0.05 -0.15 | 0.05 0.02 | -1.36 -1.35", "O5 | 0.61 -1.46 -1.53 | 0.12 -0.19 -0.10 | 0.05 0.01 | -1.39 -1.38", "O6 | -1.78 -1.11 0.96 | -0.05 0.05 0.01 | 0.02 0.01 | -1.37 -1.38", "Hf1 | 1.80 -0.14 2.24 | 0.03 -0.03 0.06 | -0.03 -0.01 | 2.59 2.59", "Hf2 | 2.15 2.43 -0.18 | -0.15 -0.12 0.14 | 0.03 -0.01 | 2.71 2.54", "Hf3 | 2.17 -2.45 -0.27 | -0.03 -0.01 -0.02 | 0.03 0.01 | 2.75 2.77", "Hf4 | -0.81 2.56 2.33 | 0.09 -0.10 -0.09 | 0.03 0.01 | 2.75 2.61", "Hf5 | -0.41 -0.15 4.79 | 0.01 0.00 -0.05 | 0.00 0.00 | 2.77 2.77", "O7 | 3.21 3.86 -1.50 | 0.04 0.05 -0.01 | 0.00 0.00 | -1.41 -1.41", "O8 | 3.41 3.91 1.02 | 0.01 -0.02 0.02 | 0.00 0.00 | -1.40 -1.40", "O9 | -2.03 3.90 3.54 | 0.04 -0.01 -0.05 | 0.00 0.00 | -1.40 -1.40"]}, "curves_in_HSE06": {"columns": "x | Q in u½Å | the cell's energy in eV above its own minimum, of W_Hf(-2) | of W_Hf(-3). Brackets mark a point that the curve leaves out, as one charge's electrons are changing their state there or before it, and a dash one that wasn't obtained.", "points": ["-0.78 | -5.73 | 2.657 | –", "-0.62 | -4.54 | 1.446 | –", "-0.44 | -3.25 | 0.629 | –", "-0.32 | -2.33 | 0.287 | (1.511)", "0.00 | 0.00 | 0.000 | 0.921", "0.25 | 1.85 | 0.101 | 0.583", "0.50 | 3.69 | 0.316 | 0.308", "0.75 | 5.54 | 0.591 | 0.092", "1.00 | 7.38 | 0.968 | 0.000", "1.32 | 9.76 | 1.779 | 0.216", "1.52 | 11.25 | 2.574 | 0.631", "1.75 | 12.91 | 3.807 | 1.430", "1.97 | 14.54 | (5.436) | 2.631"]}, "host_crystal": {"primitive_cell_Å": ["0.0000 5.0301 0.0000", "0.0000 0.0000 5.0588", "5.2461 0.0000 0.0000"], "supercell_matrix": [[-2, 1, -1], [1, -2, -1], [-1, -2, 1]], "nearest_image_Å": 12.4, "means_over_directions_in_r²SCAN": {"optical_permittivity": 4.71, "static_permittivity": 21.6, "mean_longitudinal_optical_phonon_meV": 81}, "masses_of_one_band_and_valley_in_HSE06": {"electron": {"density_of_states": 1.9, "harmonic_mean": 1.8}, "hole": {"density_of_states": 3.5, "harmonic_mean": 1.9}}}, "notes_on_the_results": {"notes_with_values_in_HSE06_unless_they_name_another_method": ["W_Hf(-2) is never the lowest charge (a negative U), by at least 0.07 eV: -1 and -3 are equal at 5.19 eV from the valence band's edge."]}, "run_times": ["HSE06 relaxation and search for lower electronic states in our DFT code, 3 runs (144 atoms): 38 to 61 s each on one H100.", "HSE06 in our DFT code: both charges' relaxations, the points of both curves, and the searches for lower electronic states (144 atoms): 317 s on one H100.", "HSE06 relaxation of the perfect supercell, and band edges in the primitive cell, in our DFT code (144 atoms): 20 s on one H200.", "HSE06 electron–phonon couplings with the band edges in our DFT code (144 atoms): 255 s on one H100.", "DD-r²SCAN in our DFT code: both charges' relaxations, the points of both curves, and the searches for lower electronic states (144 atoms): 471 s on one H100.", "DD-r²SCAN relaxation of the perfect supercell, and band edges in the primitive cell, in our DFT code (144 atoms): 23 s on one H200.", "HISS in our DFT code: both charges' relaxations, the points of both curves, and the searches for lower electronic states (144 atoms): 434 s on one H100.", "HISS relaxation of the perfect supercell, and band edges in the primitive cell, in our DFT code (144 atoms): 46 s on one H200.", "r²SCAN in our DFT code: both charges' relaxations, the points of both curves, and the searches for lower electronic states (144 atoms): 1,589 s on 32 vCPUs (AMD EPYC 9755).", "r²SCAN relaxation of the perfect supercell, and band edges in the primitive cell, in our DFT code (144 atoms): 34 s on 32 vCPUs (AMD EPYC)."]}